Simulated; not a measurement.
{"formula": "Ni6O7", "space_group": "P-1", "property": "Bader charges", "method": {"name": "r²SCAN+U (U = 2.4 eV on Ni), with Bader's analysis of the density", "program": "our DFT code", "known_error": "In our tests on over 100 crystals, our DFT code's and VASP's mean charges of an element differed by 0.01 e in the median, and by about 0.3 e at most, in perchlorates, where our DFT code's match a calculation with all the electrons."}, "notes": ["Sites are numbered by element in the order of the structure's list, and are given only where an element's atoms differ by 0.05 e or more.", "A Bader charge is not an oxidation state: in a salt it's usually smaller, and in an alloy it also counts how the atoms share the space.", "Our own script averages the atoms' charges, and gives any maximum of the density on a bond between two like atoms of a non-metal or metalloid to those atoms.", "The remaining notes are on the crystal's structure and ground state.", "In our tests on oxides of divalent Mn or Ni, the gap in r²SCAN with a U was mostly too narrow, by up to 1.8 eV.", "r²SCAN+U can choose the wrong magnetic order, or give one to a crystal that really has none."], "caution": "The crystal's structure or ground state is in some doubt; see the notes after the results.", "structure": {"cell": {"a": 5.039, "b": 5.809, "c": 8.915, "alpha": 89.83, "beta": 83.59, "gamma": 73.02}, "sites": [["Ni", "1a", 0, 0, 0], ["Ni", "1c", 0, 0.5, 0], ["Ni", "2i", 0.1459, 0.2124, 0.7163], ["Ni", "2i", 0.2741, 0.9315, 0.4316], ["Ni", "2i", 0.2881, 0.4283, 0.4279], ["Ni", "2i", 0.4237, 0.1469, 0.1472], ["Ni", "2i", 0.4385, 0.6368, 0.1434], ["O", "2i", 0.0062, 0.2302, 0.5112], ["O", "2i", 0.1693, 0.4804, 0.2106], ["O", "2i", 0.1674, 0.9333, 0.1993], ["O", "2i", 0.2924, 0.1839, 0.9273], ["O", "2i", 0.3, 0.6673, 0.9326], ["O", "2i", 0.4573, 0.3624, 0.6301], ["O", "2i", 0.4665, 0.9065, 0.638]], "relaxed_in": "r²SCAN+U (U = 2.4 eV on Ni)", "starting_structure": "a calculated one from the Materials Project"}, "values": {"mean_charges_e": {"Ni": 1.36, "O": -1.16}, "charges_of_unlike_sites_e": {"Ni1": 1.35, "Ni2": 1.31, "Ni3": 1.31, "Ni4": 1.43, "Ni5": 1.34, "Ni6": 1.32, "Ni7": 1.42, "O1": -1.16, "O2": -1.15, "O3": -1.13, "O4": -1.25, "O5": -1.18, "O6": -1.14, "O7": -1.14}, "mean_basin_volumes_Å3": {"Ni": 8.2, "O": 10.7}}, "ground_state": {"method": "r²SCAN+U", "program": "our DFT code", "energy_above_hull_meV_per_atom": 56, "magnetic_order": "antiferromagnetic"}, "notes_on_the_results": {"notes": ["The remaining notes are on the crystal's structure and ground state.", "Against the structure on which the magnetic orders were first compared, the lowest one's relaxation strains the crystal by up to 2.0% and shifts atoms by up to 0.10 Å."]}, "run_times": {"this_property": ["Our DFT code, r²SCAN+U single point with Bader charges (52 atoms, 224 k-points, spin-polarised): 16 min on 32 vCPUs (AMD EPYC)."]}}